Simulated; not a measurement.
{"formula": "Sr3Ga2P4", "space_group": "C2/c", "property": "point defect", "of": {"defect": "Mg on Ga's site"}, "method": {"name": "r²SCAN supercell at one k-point, searched from several starting structures in PBEsol, corrected for its size, and set against HSE06's band edges", "program": "VASP 6.6.1, with our DFT code for the band edges and the permittivity, and pydefect 0.10.1 for the correction", "known_error": "Twenty-four acceptors' levels were 0.26 eV from measured ones on average, and mostly too deep; formation energies were 0.5 eV off for Schottky and Frenkel pairs, nearly all in halides, and a like calculation of neutral oxygen vacancies was 0.8 eV off."}, "notes": ["Charges from +1 to −1 were calculated, in a supercell of 54 atoms whose images lie 10.2 Å apart. There, at one mean-value k-point, away from Γ, VASP relaxed nine defect structures with PBEsol, and then, with r²SCAN, the best at each charge that the defect held. A relaxation stops, often at its first step in the second functional, once it is predicted to gain under 4 meV more in the first or 8 meV in the second, and that gain is counted. One that runs out of steps may have up to 50 meV left. The size correction (after Kumagai and Oba) uses a static permittivity of 14.8 to 18.5 by axis.", "Only the nearest neighbours are listed, so longer bonds may be left out.", "The remaining notes are on the crystal's structure and ground state.", "The gap in r²SCAN is typically 20 to 30% too narrow, by our tests."], "caution": "The crystal's structure or ground state is in some doubt; see the notes after the results.", "structure": {"cell": {"a": 13.201, "b": 10.219, "c": 6.661, "beta": 90.41}, "sites": [["Sr", "4e", 0, 0.1003, 0.25], ["Sr", "8f", 0.1235, 0.3712, 0.5393], ["Ga", "8f", 0.2037, 0.1205, 0.9174], ["P", "8f", 0.1194, 0.3231, 0.0224], ["P", "8f", 0.1581, 0.0817, 0.5757]], "relaxed_in": "r²SCAN", "starting_structure": "a calculated one from the Materials Project"}, "values": {"host_band_gap_eV": 1.77, "stable_charges": [0, -1], "transition_levels": [{"charges": "0/-1", "above_valence_band_eV": 0.02, "below_conduction_band_eV": 1.75, "kind": "shallow acceptor"}], "formation_energy_with_fermi_level_at_valence_band_top_eV": {"+1": 1.03, "0": 0.98, "-1": 1.0}, "formation_energy_with_fermi_level_in_mid_gap_eV": 0.12, "growth_for_these_energies": {"favours_the_defect": "most", "chemical_potentials_from_elements_at_0_K_eV": {"Mg": -1.4, "Ga": -0.72}, "in_equilibrium_with": ["solid Sr₃GaP₃", "solid Sr₃P₄ from the Materials Project", "solid SrMg₂P₂ (structure by analogy)"]}}, "ground_state": {"method": "r²SCAN", "program": "our DFT code", "energy_above_hull_meV_per_atom": 0, "magnetic_order": "none"}, "notes_on_the_results": {"notes": ["Aligned by the mean electrostatic potential, HSE06's valence-band top lies 0.24 eV below r²SCAN's, and its conduction-band bottom 0.11 eV above r²SCAN's, whose gap is 1.42 eV with the supercell's settings. Unless it is said below, a deep level stays put while those edges move, so its depth changes by that edge's shift.", "The level (0/−1) is shallow: no deeper state of its hole was found by a search that began in PBEsol, and a hydrogen-like model with a calculated band mass of 0.4 free-electron masses binds it by roughly 0.02 eV. No positive state was found to be stable in the gap (though the crossing (+1/−1) lies only 0.01 eV inside the valence band).", "At a charge of −1, it has 4 P at 2.50 to 2.56 Å and 1 Ga at 2.99 Å, where Ga had 4 P at 2.38 to 2.45 Å and 1 Ga at 3.11 Å.", "At a charge of +1 it or the atoms near it can rearrange, but the best such structure that was found misses being stable by 0.05 eV where it comes nearest: it has 4 P at 2.42 to 2.56 Å and 1 Ga at 2.77 Å, where Ga had 4 P at 2.38 to 2.45 Å, and lies 0.5 Å off the site, and one P atom has moved 0.9 Å off its site, and two P have formed a bond of 2.30 Å.", "With the Fermi level less than 0.77 eV below the conduction-band bottom its energy is below zero, so it would form until it had pushed the Fermi level back.", "The remaining notes are on the crystal's structure and ground state.", "Learned potentials relaxed some other structures of this formula and put them higher, and DFT didn't calculate them, so one may still be lower."]}, "run_times": {"this_property": ["Our DFT code, r²SCAN single point (18 atoms, 24 k-points): 11 s on 4 vCPUs (AMD EPYC).", "Our DFT code, HSE06 single point with band energies (18 atoms, 36 k-points, bands at 4 k-points): 2.8 min on 32 vCPUs (AMD EPYC).", "Our DFT code, r²SCAN single point with band energies (18 atoms, 50 k-points, bands at 4 k-points): 15 s on 4 vCPUs (AMD EPYC).", "Our DFT code, r²SCAN DFPT Γ-point phonons, permittivity and Born charges with their ground state (18 atoms, 32 k-points, further k-points of its own for the field's response): 2.4 min on 16 vCPUs (AMD EPYC).", "pydefect, finite-size charge corrections, 8 runs: 2 to 4 s each on 4 vCPUs (AMD EPYC), summing to 24 s.", "Its runs, timed or not, include those on the perfect crystal, and any on an element, but not those behind its hull of competing phases."]}}